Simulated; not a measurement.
{"formula": "Rb3PO4", "space_group": "Pnma", "property": "relaxed structure and formation energy", "method": {"name": "r²SCAN", "program": "dft", "known_error": "On oxides and halides in our tests, it missed measured formation enthalpies by 0.07 eV per atom and volumes by 1% on average. Its competing phases and elements may have used one too. Put on one zero, their energies agreed within 0.13 meV per atom in nine of ten, but about one magnetic run in fifty ended in another state."}, "notes": ["A learned potential took the relaxation's first steps, and DFT finished it. No distortion of lower symmetry was looked for, except any that an order of spins or orbitals brings, so the crystal may be unstable against one.", "The hull is built from a list of measured and predicted phases of these elements, in the same method. Most of those were relaxed by a learned potential and then loosely by DFT, which in a few left the potential's cell as it was.", "A label such as Rb1 counts that element's sites, in the structure's order.", "The formation energy is relative to bcc Rb, black P (measured enthalpies usually start from red P or else from white P, which lies higher) and O₂ molecules.", "The gap in r²SCAN is typically 20 to 30% too narrow, by our tests."], "structure": {"cell": {"a": 11.674, "b": 8.439, "c": 6.188}, "sites": [["Rb", "4c", 0.0716, 0.25, 0.1369], ["Rb", "8d", 0.1438, 0.0076, 0.6913], ["P", "4c", 0.3856, 0.25, 0.7805], ["O", "4c", 0.2722, 0.25, 0.9119], ["O", "4c", 0.4875, 0.25, 0.9427], ["O", "8d", 0.1084, 0.5988, 0.1385]], "relaxed_in": "r²SCAN", "before_relaxation": {"source": "a calculated one from the Materials Project", "space_group": "Pnma", "cell": {"a": 11.685, "b": 8.433, "c": 6.17}, "sites": [["Rb", "4c", 0.0724, 0.25, 0.1387], ["Rb", "8d", 0.1435, 0.0075, 0.6911], ["P", "4c", 0.3852, 0.25, 0.7784], ["O", "4c", 0.2722, 0.25, 0.9103], ["O", "4c", 0.4871, 0.25, 0.9404], ["O", "8d", 0.1089, 0.599, 0.1361]]}}, "values": {"formation_energy_eV_per_atom": -2.357, "energy_above_hull_meV_per_atom": 0, "cohesive_energy_eV_per_atom": 4.48, "band_gap_eV": 4.42, "gap_is_direct": true, "least_direct_gap_eV": 4.42, "density_g_per_cm3": 3.83, "volume_Å3_per_atom": 19.05, "magnetic_order": "none", "dimensions_of_bonding": 3, "is_polar": false, "nearest_neighbours_Å": {"P–O": 1.55, "Rb–O": 2.72}, "neighbours": {"Rb1": "6 O at 2.72 to 2.99 Å [1 more O at 3.72 Å]", "Rb2": "7 O at 2.86 to 3.22 Å [1 more O at 3.56 Å]", "P": "4 O (3 at 1.55 and 1 at 1.56 Å)", "O1": "1 P at 1.55 Å and 5 Rb (1 at 2.72, 2 at 2.88 and 2 at 2.95 Å)", "O2": "1 P at 1.56 Å and 5 Rb (1 at 2.78, 2 at 2.86 and 2 at 3.07 Å)", "O3": "1 P at 1.55 Å and 5 Rb at 2.94 to 3.22 Å"}, "shortest_distances_of_other_pairs_Å": {"Rb–P": 3.36, "Rb–Rb": 3.49}, "lowest_mixture_of_other_formulas": [{"formula": "Rb4P2O7", "space_group": "P6_3/mmc", "share_of_atoms": 0.812, "formation_energy_eV_per_atom": -2.411, "structure_is_by_analogy": true}, {"formula": "Rb2O", "space_group": "Fm-3m", "share_of_atoms": 0.188, "formation_energy_eV_per_atom": -1.059, "structure_is_from": "the Materials Project"}], "energy_above_that_mixture_meV_per_atom": -200}, "notes_on_the_results": {"notes": ["Learned potentials relaxed some other structures of this formula and put them higher, and DFT didn't calculate them. The nearest is in space group Pmn2_1, and is estimated to lie about 70 meV per atom higher.", "The relaxed crystal is itself among the listed phases, one from the Materials Project, and the Materials Project or the COD lists a sample in its space group.", "No moments survive from a start with parallel spins.", "The band gap is direct, at Γ. The valence bands are as high at a point near k = (0, 0, 0.17), to within 0.01 eV. Here k is in the reciprocal axes of the conventional cell."]}, "run_times": {"relaxation_and_ground_state": ["The learned potential PET-MAD, first guess at the structure, which DFT may not use (32 atoms): 14 s on 4 vCPUs (AMD EPYC).", "r²SCAN single point (32 atoms, 16 k-points, spin-polarised): 55 s on 4 vCPUs (AMD EPYC).", "r²SCAN single point (32 atoms, 72 k-points): 14 s on 16 vCPUs (AMD EPYC).", "r²SCAN relaxation (32 atoms, 16 k-points, 4 steps): 8 s on 16 vCPUs (AMD EPYC).", "r²SCAN single point with band energies, 2 runs (32 atoms, 16 k-points): 18 s (bands at 11 k-points) and 19 s (bands at 43 k-points) on 16 vCPUs (AMD EPYC).", "Together these used 20 vCPU-minutes."]}}